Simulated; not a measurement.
{"title": "Ordered monolayers of R–SH (R = 12,12,12-trifluorododecyl) on bare monoclinic WO₃(001)", "method": "Plane-wave PAW DFT in VASP 6.6.1, at 0 K with no vibrations. rev-vdW-DF2 relaxed the structures, and r²SCAN+rVV10, optB88-vdW and BEEF-vdW are single points on those. The three vdW-DFs use VASP's recommended PAW datasets at 500 eV, and r²SCAN+rVV10 harder ones at 600 eV. The single points have real-space projectors, a dipole correction and on a metal a finer mesh of k-points than the relaxations. Smearing is Gaussian, of 0.15 eV on a metal and otherwise 0.03, and energies are extrapolated to none. At each density, rigid molecules with extended chains were packed from random starts, the learned potential PET-MAD-S with D3 relaxed and varied the best of those, and DFT relaxed the lowest few. The free molecule is the lowest of up to four conformers, with its chain extended. A second search on the potential began from the lowest arrangements of the heads and their protons that it had found with ethyl tails.", "known_errors": "This kind of calculation missed our marks against measured monolayers, each of which was compared at its measured density, or else at the one with the lowest energy per molecule. For 33 layers the change of work function was off by 0.5 to 0.6 eV (69 to 87%, by the functional), mostly too negative, which is about as poor as guessing one value. Only 8 of those were measured from a clean face, and there rev-vdW-DF2 was off by 0.4 eV (56%). The tilts of 22 were off by 23° (109%), mostly too large. The thicknesses of 13 were off by 18%, and the densities of 18 by 19%, both mostly too small. The energies are unchecked. A second, harder search of 55 random layers found a packing over 0.1 eV lower for 3 of them, by up to 0.3 eV (16%). It moved their changes of work function, which depend strongly on the packing, by about 0.14 eV (12%) on average, and by up to 1.6 eV. Finer k-points moved 16 layers' energies by at most 0.02 eV (0.3% on average). The layer is a perfect crystal with at most three molecules in its cell, on a flat face. So small a cell can space the heads unevenly, which overstates a layer's crowding. A real layer has disordered chains, domains and pinholes, and may rebuild the face, as thiolates do on Cu, Ag and Au by binding adatoms. The search started from the stated form of the head, with acidic protons free to move, so another form may be lower. No barrier to forming the layer, or to its falling apart, was calculated. The energies leave out the entropy that a gas loses on binding, and any solvent, so they don't by themselves say which density forms. ", "face": {"name": "bare monoclinic WO₃(001)", "made": "The slab was cut from the bulk crystal, with 4 layers of octahedra, of which the lowest 2 are held. Half of the outer W keep their upright O. Its back is bare and relaxed. It keeps the lattice constants of r²SCAN+rVV10, and was relaxed again in each layer's own cell.", "caveat": "The crystal's relaxed lattice is up to 2.5% from the measured one (Acta Cryst. B 25, 1420), and the slab's W planes lie 3 to 4% further apart than in that relaxed crystal."}, "molecule": {"formula": "C₁₂H₂₃F₃S", "smiles": "SCCCCCCCCCCCC(F)(F)F", "R": "12,12,12-trifluorododecyl"}, "equation": "R–SH → RS* + H*", "notation": "* marks what is on the face, and a negative energy is downhill from the clean face and the gas. The H* is on one of the face's anions. A tilt is from the face's normal, and the thickness runs from the clean face's highest atom to each molecule's highest, both other than H, and is averaged over the cell's molecules. The change of work function is that of the vacuum level over the face, against that under the slab. It leaves out band bending.", "layers": [{"molecules_per_nm²": 3.69, "area_per_molecule_Å²": 27.1, "molecules_in_the_cell": 2, "k_points": "2×2", "energy_of_the_equation_per_molecule_eV": {"rev-vdW-DF2": -1.87, "r²SCAN+rVV10": -1.92, "optB88-vdW": -2.37, "BEEF-vdW": -1.41}, "energy_per_area_in_rev-vdW-DF2_eV_per_nm²": -6.9, "change_of_work_function_eV": {"rev-vdW-DF2": 0.13, "r²SCAN+rVV10": 0.13, "optB88-vdW": 0.14, "BEEF-vdW": 0.17}, "tilt_of_each_tail_degrees": [47, 47], "thickness_Å": 12.1, "gauche_bonds_within_the_cell's_tails": 0, "each_molecule's_bonds_to_the_face_Å": ["S–W 2.85", "S–W 2.86"], "packings_relaxed_with_the_potential": 430, "DFT's_other_packings_above_it_eV_per_molecule": [0.01, 0.11], "doubts": ["Some of these results are doubtful; see the notes after them."], "notes_on_the_results": {"doubts": ["Protons moved as it relaxed. In each cell the molecules have given none to the face, where by the equation they give 2. The values are of the relaxed structure."]}}, {"molecules_per_nm²": 1.84, "area_per_molecule_Å²": 54.2, "molecules_in_the_cell": 1, "k_points": "2×2", "energy_of_the_equation_per_molecule_eV": {"rev-vdW-DF2": -1.84, "r²SCAN+rVV10": -1.94, "optB88-vdW": -2.33, "BEEF-vdW": -1.38}, "energy_per_area_in_rev-vdW-DF2_eV_per_nm²": -3.4, "change_of_work_function_eV": {"rev-vdW-DF2": -1.07, "r²SCAN+rVV10": -1.07, "optB88-vdW": -1.07, "BEEF-vdW": -1.05}, "tilt_of_each_tail_degrees": [70], "thickness_Å": 6.6, "gauche_bonds_within_the_cell's_tails": 0, "each_molecule's_bonds_to_the_face_Å": ["S–W 2.81"], "packings_relaxed_with_the_potential": 235, "DFT's_other_packings_above_it_eV_per_molecule": [0.0, 0.04], "doubts": ["Some of these results are doubtful; see the notes after them."], "notes_on_the_results": {"doubts": ["Protons moved as it relaxed. In each cell the molecules have given none to the face, where by the equation they give 1. The values are of the relaxed structure."]}}], "between_the_densities": {"molecules_per_nm²_with_the_lowest_energy_per_molecule": {"rev-vdW-DF2": 3.69, "r²SCAN+rVV10": 1.84, "optB88-vdW": 3.69, "BEEF-vdW": 3.69}, "one_density_is_within_0.05_eV_of_the_lowest_in_every_method": true, "energy_of_each_added_molecule_eV": {"from 1.84 to 3.69 per nm²": {"rev-vdW-DF2": -1.9, "r²SCAN+rVV10": -1.9, "optB88-vdW": -2.4, "BEEF-vdW": -1.4}}, "note": "An added molecule's energy is a small difference between two layers, which magnifies their errors several times."}, "structure_of_one_layer": {"molecules_per_nm²": 3.69, "cell_Å": [[5.187, 5.208, 0.0], [-5.229, 5.208, 0.0], [0.0, 0.0, 54.0]], "atoms_Å": ["O -0.80 6.32 1.00 held", "O -1.10 1.44 1.01 held", "O 2.88 4.85 2.70 held", "O -2.56 7.49 2.78 held", "O -4.86 5.13 2.78 held", "W 4.05 6.33 2.66 held", "W -1.08 6.26 2.66 held", "O -2.29 4.81 2.75 held", "O 0.05 7.77 3.19 held", "W -3.74 3.76 3.41 held", "W 1.56 3.66 3.41 held", "O 0.37 5.11 3.17 held", "O 2.63 7.51 3.17 held", "O 0.11 2.53 3.24 held", "O 4.07 5.95 4.96 held", "O -1.42 6.23 4.98 held", "O 1.92 3.69 5.10 held", "O -3.69 4.07 5.10 held", "O 0.40 7.39 6.67 held", "O -2.21 2.54 6.73 held", "O 0.05 4.71 6.72 held", "W -1.01 6.20 6.66 held", "W -1.07 1.10 6.66 held", "O 0.46 2.13 6.73 held", "O 2.63 5.15 7.22 held", "W 1.60 3.62 7.29 held", "W -3.71 3.69 7.29 held", "O -0.02 9.96 7.22 held", "O -2.19 7.70 7.23 held", "O -2.53 5.11 7.28 held", "O -0.68 6.24 8.86 held", "O -0.98 1.37 8.87 held", "O 1.51 8.45 9.00", "O 1.19 3.59 9.01", "O 3.12 4.65 10.55", "O -2.57 7.26 10.62", "O -4.63 5.12 10.64", "W 4.23 6.14 10.59", "W -1.04 6.20 10.59", "O -2.04 4.61 10.64", "O 0.02 7.75 11.12", "W 1.61 8.74 11.17", "W 1.57 3.60 11.16", "O 0.54 5.16 11.13", "O 2.68 7.22 11.13", "O 0.08 2.48 11.21", "O 4.24 5.73 12.76", "O -1.36 6.15 12.78", "O 2.00 3.59 12.88", "O -3.52 3.88 12.90", "O 0.59 7.18 14.52", "O -1.92 2.42 14.61", "O 0.11 4.59 14.59", "W -0.98 6.17 14.50", "W 4.34 6.02 14.51", "O 0.66 1.93 14.57", "O 2.74 5.09 15.05", "W 1.62 3.55 15.07", "W 1.75 8.65 15.08", "O 0.12 9.74 15.05", "O -2.00 7.67 15.05", "O -2.43 5.04 15.12", "O 1.75 8.28 16.79", "O 1.29 3.49 16.78", "S -5.91 6.47 17.31", "C -6.50 4.92 18.08", "C -7.24 5.14 19.39", "C -7.83 3.83 19.91", "C -8.59 3.96 21.23", "C -9.26 2.64 21.63", "C -9.99 2.68 22.97", "C -10.63 1.34 23.33", "C -11.32 1.31 24.70", "C -11.92 -0.06 25.01", "C -12.58 -0.14 26.39", "C -13.15 -1.54 26.63", "C -13.87 -1.71 27.94", "F -14.43 -2.96 28.03", "F -13.05 -1.56 29.01", "F -14.89 -0.81 28.09", "H -5.59 4.31 18.22", "H -7.14 4.40 17.36", "H -8.06 5.87 19.24", "H -6.56 5.59 20.14", "H -8.50 3.42 19.14", "H -7.01 3.09 20.04", "H -7.91 4.29 22.03", "H -9.36 4.75 21.13", "H -8.49 1.84 21.66", "H -9.97 2.34 20.83", "H -9.28 2.98 23.76", "H -10.77 3.46 22.94", "H -11.36 1.05 22.55", "H -9.84 0.55 23.31", "H -10.60 1.60 25.49", "H -12.11 2.08 24.72", "H -11.13 -0.83 24.93", "H -12.67 -0.31 24.24", "H -11.85 0.10 27.18", "H -13.39 0.60 26.47", "H -13.88 -1.80 25.84", "H -12.35 -2.30 26.61", "S -0.49 6.24 17.32", "C -2.05 5.73 18.11", "C -1.84 4.98 19.42", "C -3.17 4.41 19.93", "C -3.06 3.64 21.24", "C -4.39 2.98 21.63", "C -4.35 2.25 22.97", "C -5.70 1.62 23.34", "C -5.72 0.93 24.70", "C -7.09 0.33 25.02", "C -7.19 -0.33 26.40", "C -8.59 -0.88 26.64", "C -8.76 -1.60 27.95", "F -10.02 -2.15 28.05", "F -7.87 -2.64 28.09", "F -8.59 -0.78 29.02", "H -2.61 5.11 17.40", "H -2.62 6.66 18.26", "H -1.39 5.65 20.18", "H -1.13 4.15 19.26", "H -3.90 5.23 20.05", "H -3.58 3.73 19.15", "H -2.28 2.86 21.15", "H -2.73 4.32 22.05", "H -4.69 2.27 20.83", "H -5.18 3.76 21.67", "H -3.57 1.47 22.95", "H -4.05 2.96 23.77", "H -6.48 2.40 23.31", "H -5.98 0.88 22.55", "H -4.95 0.13 24.73", "H -5.44 1.65 25.49", "H -7.34 -0.42 24.24", "H -7.86 1.12 24.93", "H -6.45 -1.14 26.47", "H -6.93 0.40 27.19", "H -9.34 -0.07 26.62", "H -8.86 -1.60 25.85", "H 0.14 5.03 17.38", "H 3.32 7.15 17.39"]}, "run_times": ["rev-vdW-DF2 relaxation of a molecule in VASP, with the learned potential PET-MAD-S choosing the steps, 2 runs (39 atoms): 361 to 436 s each on 32 vCPUs (AMD EPYC).", "single points of a molecule in VASP, in rev-vdW-DF2, optB88-vdW, BEEF-vdW (39 atoms): 687 s on 32 vCPUs (AMD EPYC).", "single points of a molecule in VASP, in r²SCAN+rVV10 (39 atoms): 349 s on 32 vCPUs (AMD EPYC).", "search over packings with the learned potential PET-MAD-S and D3, 6 runs (82 to 142 atoms): 599 to 1,511 s each on 32 vCPUs (AMD EPYC, Intel Xeon).", "rev-vdW-DF2 relaxation in VASP, with the learned potential PET-MAD-S choosing the steps, 9 runs (64 to 142 atoms): 1,158 to 7,032 s each on 32 vCPUs (AMD EPYC, Intel Xeon).", "single points in VASP, in rev-vdW-DF2, optB88-vdW, BEEF-vdW, 3 runs (64 to 142 atoms): 714 to 1,174 s each on 32 vCPUs (AMD EPYC, Intel Xeon).", "single points in VASP, in r²SCAN+rVV10, 3 runs (64 to 142 atoms): 1,304 to 1,842 s each on 32 vCPUs (AMD EPYC, Intel Xeon).", "single points in VASP, in rev-vdW-DF2, with spin, 2 runs (103 to 142 atoms): 696 to 700 s each on 32 vCPUs (AMD EPYC).", "search over packings with the learned potential PET-MAD-S and D3, 6 runs (73 to 103 atoms): 320 to 1,105 s each on 16 vCPUs (AMD EPYC, Intel Xeon)."]}